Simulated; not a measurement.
{"formula": "Tl2UI2Br4", "space_group": "C2/m", "property": "electric field gradients and quadrupole couplings", "method": {"name": "r²SCAN+U (U = 1 eV on uranium)", "program": "dft", "known_error": "In our tests on 74 crystals, none a known magnet or with a U, 83 quadrupole couplings lay typically 10% from the measured ones, but small ones can be far off, and in four salts with nearly degenerate d orbitals Fe's Mössbauer splittings were mostly 1.6 to 3 times too large."}, "notes": ["The gradients are for atoms at rest. Vzz is the tensor's principal value of largest size. A coupling is the size of eQVzz/h, for the isotope's tabulated quadrupole moment Q (Stone, IAEA, INDC(NDS)-0833, 2021).", "Spin–orbit coupling is left out, which can move the gradients at and beside Tl, U and I. In our tests it moved some heavy elements' by next to nothing, and Bi's in Bi₂Se₃ by over half.", "We haven't compared a gradient at Tl with measurement, so the known error doesn't cover it.", "The gradients are those of the magnetic state, whose order, uneven filling of the orbitals or slight distortion can give a site a gradient or an asymmetry that the structure's symmetry forbids. Where it makes a site's atoms differ, the largest is given. An NQR line leaves out the hyperfine field of that order, which would split it.", "The remaining notes are on the crystal's structure and ground state.", "The ground state's moments on uranium are the spins alone, without the orbital moments that spin–orbit coupling brings. The real moments on uranium, and their order, may be quite different, or they may vanish.", "In our tests on UO₂, CeO₂ and CeF₃, the gap in r²SCAN+U was about 1 to 3 eV too narrow (against the measured gaps in Chen and Kaltsoyannis, J. Phys. Chem. C 126, 11426, 2022; Lukens et al., Chemical Science, 2023; and Itoh et al., Journal of Luminescence, 2009).", "With spin–orbit coupling a gap in r²SCAN+U is usually too narrow, so it needn't be nearer the real one than the gap without.", "r²SCAN+U can choose the wrong magnetic order, or give one to a crystal that really has none."], "caution": "The crystal's structure or ground state is in some doubt; see the notes after the results.", "values": {"sites": {"Tl": {"Vzz_1e21_V_per_m2": -4.92, "asymmetry": 0.48}, "U": {"Vzz_1e21_V_per_m2": null}, "I": {"Vzz_1e21_V_per_m2": 9.13, "asymmetry": 0.22, "isotope": "127I", "quadrupole_coupling_size_MHz": 152, "highest_NQR_line_MHz": 45.1}, "Br": {"Vzz_1e21_V_per_m2": 5.12, "asymmetry": 0.15, "Vzz_axis": "at 13° to its shortest bond (to U)", "isotope": "79Br", "quadrupole_coupling_size_MHz": 38.2, "highest_NQR_line_MHz": 19.2}}}, "structure": {"cell": {"a": 14.138, "b": 7.657, "c": 7.828, "beta": 123.56}, "sites": [["Tl", "4i", 0.2453, 0, 0.7896], ["U", "2a", 0, 0, 0], ["I", "4i", 0.2513, 0, 0.3465], ["Br", "8j", 0.0483, 0.2517, 0.8045]], "relaxed_in": "r²SCAN+U (U = 1 eV on uranium)", "starting_structure": "a calculated one from the Alexandria database"}, "ground_state": {"method": "r²SCAN+U", "program": "dft", "energy_above_hull_meV_per_atom": 13, "magnetic_order": "ferromagnetic", "kind_of_order_is_decided_in_this_method": false}, "notes_on_the_results": {"notes": ["In 10²¹ V/m², Vzz comes out as −7.03 (asymmetry 0.34) at U. That isn't given as a value, since the f shell may be partly filled, and this calculation can't be relied on for which of its orbitals are filled.", "By Löwdin's projections, Br's p orbital along the axis of Vzz holds 1.71 electrons, and the two across it 1.79 each on average. These counts move charge from anions to cations, so they compare only between sites with like neighbours, and to about 0.03 electron. In our tests an imbalance of under 0.2 electron followed the gradient poorly.", "The remaining notes are on the crystal's structure and ground state.", "The magnetic order is undecided, since the lowest states are too close to rank with confidence. The spins lie 7.7 Å or more apart and hardly couple, so they would be paramagnetic at all but the lowest temperatures.", "The electrons with a U may settle in several states, and this is the lowest that a search found in this cell."]}, "run_times": {"this_property": ["r²SCAN+U single point with electric field gradients (9 atoms, 128 k-points, spin-polarised): 36 s on 16 vCPUs (Intel Xeon).", "r²SCAN+U single point (9 atoms, 128 k-points, spin-polarised): 37 s on 16 vCPUs (Intel Xeon).", "Together these used 19 vCPU-minutes."]}}